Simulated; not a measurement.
{"formula": "K3PtH5", "space_group": "P4/mbm", "property": "phonon spectrum", "method": {"name": "harmonic phonons by finite displacements in r²SCAN", "program": "The DFT code for the forces and phonopy 4.13 for the interpolation, with our own scripts for the force constants and sums", "known_error": "In our tests of r²SCAN on insulators without moments, the highest optical frequency at Γ, without any longitudinal shift, was typically 1.3% from the measured one (91 crystals) and the entropy at 298 K 1.2% (62), with nine in ten within about 6 and 4%, but one soft polar mode was 30% too low."}, "notes": ["The force constants are from frozen waves at 6 distinct wavevectors, on a superlattice that is at least 11 Å across.", "The LO–TO splitting is from Born charges and ε∞ found by perturbation theory with r²SCAN.", "The sums over the modes are given whether or not the crystal survives to each temperature, and leave out anharmonicity and thermal expansion.", "An instability between the calculated wavevectors could be missed, as could a weak one to a uniform strain.", "The Debye temperature is that of a Debye spectrum with the same mean frequency, and can lie far from the usual one, which rests on the sound waves.", "The dispersion's lines are in the reciprocal axes of the conventional cell, and run from Γ up to the wave that doubles the primitive cell. A point with * is interpolated, which is least sure for the lowest branches, and can make a real mode imaginary. At ζ = 0 the longitudinal modes have their shift for that direction.", "The values leave out spin–orbit coupling.", "The remaining notes are on the crystal's structure and ground state.", "The gap in r²SCAN is typically 20 to 30% too narrow, by our tests."], "structure": {"cell": {"a": 7.356, "c": 5.719}, "sites": [["K", "2a", 0, 0, 0], ["K", "4h", 0.1833, 0.6833, 0.5], ["Pt", "2d", 0, 0.5, 0], ["H", "2b", 0, 0, 0.5], ["H", "8k", 0.3869, 0.8869, 0.2011]], "relaxed_in": "r²SCAN", "starting_structure": "a calculated one from the Materials Project"}, "values": {"has_imaginary_modes": false, "highest_frequency_cm-1": 2122, "optical_frequencies_at_gamma_cm-1": [51, 57, 57, 62, 62, 71, 71, 87, 87, 96, 107, 107, 107, 107, 107, 117, 137, 140, 140, 153, 160, 291, 291, 306, 306, 326, 351, 515, 521, 694, 694, 745, 745, 787, 787, 788, 788, 813, 813, 819, 819, 821, 821, 1707, 1709, 1733, 1733, 2114, 2114, 2120, 2121], "frequencies_at_zone_boundary_cm-1": {"Z": [33, 33, 52, 52, 55, 55, 64, 68, 68, 71, 72, 72, 95, 106, 107, 111, 120, 120, 128, 128, 129, 131, 152, 161, 301, 301, 309, 309, 310, 322, 606, 654, 700, 700, 759, 759, 787, 787, 789, 790, 809, 809, 818, 818, 818, 818, 1708, 1708, 1727, 1781, 2116, 2116, 2120, 2120], "X": [37, 37, 42, 42, 52, 52, 64, 64, 75, 75, 77, 77, 105, 105, 111, 111, 125, 125, 127, 127, 136, 136, 154, 154, 292, 292, 301, 301, 333, 333, 522, 522, 721, 721, 758, 758, 787, 787, 788, 788, 814, 814, 819, 819, 821, 821, 1708, 1708, 1751, 1751, 2114, 2114, 2120, 2120], "M": [40, 40, 46, 46, 54, 54, 56, 56, 66, 66, 87, 87, 116, 116, 117, 117, 117, 117, 122, 122, 142, 142, 148, 148, 291, 291, 296, 296, 320, 320, 527, 527, 699, 699, 787, 787, 787, 787, 799, 799, 812, 812, 819, 819, 819, 819, 1708, 1708, 1744, 1744, 2114, 2114, 2120, 2120], "R": [42, 42, 50, 50, 64, 64, 65, 65, 72, 72, 79, 79, 99, 99, 114, 114, 114, 114, 129, 129, 130, 130, 154, 154, 301, 301, 318, 318, 321, 321, 605, 605, 727, 727, 730, 730, 787, 787, 789, 789, 810, 810, 818, 818, 819, 819, 1711, 1711, 1747, 1747, 2116, 2116, 2120, 2120], "A": [49, 49, 52, 52, 60, 60, 65, 65, 69, 69, 86, 86, 100, 100, 111, 111, 112, 112, 135, 135, 139, 139, 145, 145, 300, 300, 326, 326, 331, 331, 588, 588, 697, 697, 749, 749, 787, 787, 789, 789, 810, 810, 819, 819, 819, 819, 1709, 1709, 1741, 1741, 2116, 2116, 2120, 2120]}, "dispersion_cm-1": {"(ζ, 0, 0)": {"ζ = 0": [0, 0, 0, 51, 57, 57, 62, 69, 71, 84, 87, 87, 96, 107, 107, 107, 107, 115, 117, 137, 140, 149, 153, 160, 291, 291, 306, 306, 326, 351, 515, 521, 694, 737, 745, 772, 787, 787, 788, 788, 813, 816, 819, 819, 821, 821, 1707, 1709, 1733, 1768, 2114, 2114, 2120, 2121], "ζ = 1/4*": [18, 23, 32, 49, 54, 57, 62, 67, 73, 79, 81, 81, 100, 107, 108, 110, 115, 116, 124, 134, 135, 149, 150, 158, 291, 292, 303, 304, 327, 344, 518, 522, 703, 734, 749, 768, 787, 787, 788, 788, 813, 816, 819, 819, 821, 821, 1708, 1709, 1739, 1763, 2114, 2114, 2120, 2120], "ζ = 1/2": [37, 37, 42, 42, 52, 52, 64, 64, 75, 75, 77, 77, 105, 105, 111, 111, 125, 125, 127, 127, 136, 136, 154, 154, 292, 292, 301, 301, 333, 333, 522, 522, 721, 721, 758, 758, 787, 787, 788, 788, 814, 814, 819, 819, 821, 821, 1708, 1708, 1751, 1751, 2114, 2114, 2120, 2120]}, "(ζ, ζ, 0)": {"ζ = 0": [0, 0, 0, 51, 57, 57, 62, 69, 71, 84, 87, 87, 96, 107, 107, 107, 107, 115, 117, 137, 140, 149, 153, 160, 291, 291, 306, 306, 326, 351, 515, 521, 694, 737, 745, 772, 787, 787, 788, 788, 813, 816, 819, 819, 821, 821, 1707, 1709, 1733, 1768, 2114, 2114, 2120, 2121], "ζ = 1/4*": [25, 25, 47, 49, 50, 58, 59, 64, 70, 75, 77, 85, 104, 108, 112, 115, 115, 117, 130, 131, 132, 148, 150, 154, 291, 292, 301, 301, 325, 337, 521, 524, 695, 721, 764, 783, 787, 787, 788, 789, 812, 815, 819, 819, 820, 821, 1708, 1709, 1739, 1758, 2114, 2114, 2120, 2121], "ζ = 1/2": [40, 40, 46, 46, 54, 54, 56, 56, 66, 66, 87, 87, 116, 116, 117, 117, 117, 117, 122, 122, 142, 142, 148, 148, 291, 291, 296, 296, 320, 320, 527, 527, 699, 699, 787, 787, 787, 787, 799, 799, 812, 812, 819, 819, 819, 819, 1708, 1708, 1744, 1744, 2114, 2114, 2120, 2120]}, "(0, 0, ζ)": {"ζ = 0": [0, 0, 0, 51, 57, 57, 62, 62, 71, 71, 87, 87, 107, 107, 107, 107, 107, 111, 117, 140, 140, 145, 153, 160, 291, 291, 306, 306, 326, 351, 521, 622, 694, 694, 745, 745, 787, 787, 788, 788, 813, 813, 819, 820, 821, 821, 1709, 1733, 1733, 1779, 2114, 2114, 2120, 2121], "ζ = 1/4*": [24, 24, 45, 45, 48, 58, 64, 64, 66, 66, 88, 88, 101, 107, 107, 109, 110, 110, 126, 134, 134, 139, 156, 157, 296, 296, 308, 308, 324, 327, 567, 638, 697, 697, 752, 752, 787, 787, 788, 789, 811, 811, 818, 819, 819, 819, 1718, 1721, 1721, 1780, 2115, 2115, 2120, 2120], "ζ = 1/2": [33, 33, 52, 52, 55, 55, 64, 68, 68, 71, 72, 72, 95, 106, 107, 111, 120, 120, 128, 128, 129, 131, 152, 161, 301, 301, 309, 309, 310, 322, 606, 654, 700, 700, 759, 759, 787, 787, 789, 790, 809, 809, 818, 818, 818, 818, 1708, 1708, 1727, 1781, 2116, 2116, 2120, 2120]}}, "density_of_states": {"bin_width_cm-1": 200, "percent_of_modes": [44, 11, 3, 15, 11, 0, 0, 0, 7, 0, 7]}, "mean_frequency_cm-1": 585, "mean_frequency_by_element_cm-1": {"K": 106, "Pt": 77, "H": 974}, "debye_temperature_of_the_mean_frequency_K": 1122, "widest_gap_cm-1": 886, "branch_groups": [{"branches": 24, "range_cm-1": [0, 161], "kinetic_energy_percent": {"K": 74, "Pt": 25}}, {"branches": 6, "range_cm-1": [291, 351], "kinetic_energy_percent": {"H": 97}}, {"branches": 2, "range_cm-1": [515, 654], "kinetic_energy_percent": {"H": 100}}, {"branches": 8, "range_cm-1": [694, 799], "kinetic_energy_percent": {"H": 100}}, {"branches": 6, "range_cm-1": [809, 821], "kinetic_energy_percent": {"H": 99}}, {"branches": 4, "range_cm-1": [1707, 1781], "kinetic_energy_percent": {"H": 99}}, {"branches": 4, "range_cm-1": [2114, 2122], "kinetic_energy_percent": {"H": 100}}], "zero_point_energy_meV_per_atom": 108.8, "vibrational_free_energy_meV_per_atom": {"50 K": 108, "100 K": 104, "200 K": 89, "298 K": 68, "600 K": -29, "1000 K": -205}, "vibrational_entropy_J_per_K_mol_atoms": {"50 K": 4.2, "100 K": 10.1, "200 K": 18.2, "298 K": 24.1, "600 K": 36.7, "1000 K": 47.7}, "isochoric_heat_capacity_J_per_K_mol_atoms": {"50 K": 6.5, "100 K": 10.1, "200 K": 13.5, "298 K": 15.9, "600 K": 20.1, "1000 K": 22.5}, "isochoric_specific_heat_at_298_K_J_per_g_K": 0.452, "mean_on_site_force_constant_N_per_m": {"K": 31, "Pt": 341, "H": 78}, "rms_displacement_along_one_axis_at_298_K_Å": {"K": 0.171, "Pt": 0.13, "H": 0.229}, "rms_displacement_along_one_axis_at_0_K_Å": {"K": 0.069, "Pt": 0.041, "H": 0.165}, "rms_displacement_by_axis_at_298_K_Å": {"K": {"c": 0.169, "perpendicular to c": 0.173}, "Pt": {"c": 0.123, "perpendicular to c": 0.133}, "H": {"c": 0.202, "perpendicular to c": 0.242}}}, "ground_state": {"method": "r²SCAN", "program": "dft", "energy_above_hull_meV_per_atom": 4, "magnetic_order": "none"}, "notes_on_the_results": {"notes": ["The optical frequencies at Γ are without the shift of the longitudinal modes, which takes none above the highest.", "The zone's boundary is listed only where a wave doubles the cell. The softest mode there has 56% of its kinetic energy on K and 44% on Pt. K moves furthest."]}, "run_times": {"this_property": ["r²SCAN single point, 13 runs (18 atoms, 32 k-points): 8 to 14 s each on 4 vCPUs (AMD EPYC), summing to 2.7 min.", "r²SCAN single point, 30 runs (36 atoms, 16 k-points): 8 to 11 s each on 16 vCPUs, summing to 4.8 min.", "r²SCAN DFPT permittivity and Born charges with their ground state (18 atoms, 36 k-points, further k-points of its own for the field's response): 9 s on 16 vCPUs (AMD EPYC).", "phonopy, phonon spectrum and thermal properties from given force constants (18 atoms): 3 s on 4 vCPUs (AMD EPYC).", "phonopy, phonon density of states from given force constants (18 atoms): 2 s on 4 vCPUs (AMD EPYC).", "phonopy, phonon dispersion from given force constants (18 atoms): 2 s on 4 vCPUs (AMD EPYC).", "Together these used 90 vCPU-minutes."]}}